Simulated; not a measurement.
{"formula": "TiPtSi", "space_group": "P2_1/m", "property": "relaxed structure and formation energy", "method": {"name": "r²SCAN", "program": "dft", "known_error": "On alloys and other crystals with few anions or none in our tests, it missed measured formation enthalpies by 0.05 eV per atom and volumes by 1.5% on average. Its competing phases and elements may have used any of our builds. Put on one zero, their energies agreed within 0.13 meV per atom in nine of ten, but about one magnetic run in fifty ended in another state."}, "notes": ["A learned potential took the relaxation's first steps, and DFT finished it. No distortion of lower symmetry was looked for, except any that an order of spins or orbitals brings, so the crystal may be unstable against one.", "The values with spin–orbit coupling rest on a further run, with no atom moved. All the others leave it out.", "The hull is built from a list of measured and predicted phases of these elements, in the same method. Most of those were relaxed by a learned potential and then loosely by DFT, which in a few left the potential's cell as it was.", "In our tests the cohesive energies of 22 transition metals missed by 0.4 eV per atom on average, and a compound carries its elements' errors in proportion.", "The states at the Fermi level are averaged over about 0.1 eV.", "A label such as Ti1 counts that element's sites, in the structure's order.", "The formation energy is relative to ω-Ti (lower in r²SCAN than its usual form), fcc Pt and diamond Si."], "structure": {"cell": {"a": 6.405, "b": 3.79, "c": 10.968, "beta": 90.36}, "sites": [["Ti", "2e", 0.0203, 0.25, 0.2106], ["Ti", "2e", 0.5304, 0.25, 0.1167], ["Ti", "2e", 0.6502, 0.25, 0.4214], ["Pt", "2e", 0.0156, 0.25, 0.5939], ["Pt", "2e", 0.1493, 0.25, 0.958], ["Pt", "2e", 0.6321, 0.25, 0.7078], ["Si", "2e", 0.2466, 0.25, 0.417], ["Si", "2e", 0.2705, 0.25, 0.7515], ["Si", "2e", 0.7557, 0.25, 0.915]], "relaxed_in": "r²SCAN", "before_relaxation": {"source": "a calculated one from the Alexandria database", "space_group": "P2_1/m", "cell": {"a": 6.44, "b": 3.805, "c": 11.026, "beta": 90.39}, "sites": [["Ti", "2e", 0.0213, 0.25, 0.2109], ["Ti", "2e", 0.532, 0.25, 0.1173], ["Ti", "2e", 0.6512, 0.25, 0.4206], ["Pt", "2e", 0.0152, 0.25, 0.5938], ["Pt", "2e", 0.1506, 0.25, 0.9591], ["Pt", "2e", 0.6308, 0.25, 0.707], ["Si", "2e", 0.2482, 0.25, 0.4174], ["Si", "2e", 0.2693, 0.25, 0.752], ["Si", "2e", 0.7546, 0.25, 0.9143]]}}, "values": {"formation_energy_eV_per_atom": -1.053, "energy_above_hull_meV_per_atom": 16, "cohesive_energy_eV_per_atom": 6.06, "band_gap_eV": 0.0, "states_at_fermi_level_per_eV_per_atom": 0.37, "unenhanced_sommerfeld_coefficient_mJ_per_K2_per_mol_of_atoms": 0.86, "density_g_per_cm3": 10.14, "volume_Å3_per_atom": 14.79, "magnetic_order": "none", "formation_energy_with_spin_orbit_eV_per_atom": -1.044, "band_gap_with_spin_orbit_eV": 0.0, "states_at_fermi_level_with_spin_orbit_per_eV_per_atom": 0.35, "dimensions_of_bonding": 3, "is_polar": false, "nearest_neighbours_Å": {"Pt–Si": 2.37, "Ti–Si": 2.59}, "neighbours": {"Ti1": "5 Si (1 at 2.68, 2 at 2.69 and 2 at 2.75 Å), 7 Pt at 2.86 to 3.05 Å and 3 Ti (1 at 3.30, 1 at 3.32 and 1 at 3.43 Å)", "Ti2": "5 Si (1 at 2.65, 2 at 2.66 and 2 at 2.70 Å), 5 Pt (2 at 2.90, 2 at 2.91 and 1 at 2.99 Å) and 5 Ti at 3.21 to 3.43 Å", "Ti3": "5 Si (1 at 2.59, 2 at 2.67 and 2 at 2.73 Å), 6 Pt at 2.86 to 3.14 Å and 4 Ti (2 at 3.21, 1 at 3.32 and 1 at 3.42 Å)", "Pt1": "4 Si (1 at 2.37, 1 at 2.45 and 2 at 2.53 Å), 3 Pt (1 at 2.76 and 2 at 2.81 Å) and 5 Ti (2 at 2.86, 2 at 2.87 and 1 at 3.00 Å) [distorted cuboctahedron]", "Pt2": "4 Si (1 at 2.40, 2 at 2.43 and 1 at 2.56 Å), 2 Pt at 2.85 Å and 6 Ti at 2.86 to 2.99 Å [distorted cuboctahedron]", "Pt3": "4 Si (1 at 2.37, 1 at 2.40 and 2 at 2.47 Å), 1 Pt at 2.76 Å and 7 Ti at 2.90 to 3.14 Å", "Si1": "5 Pt (1 at 2.45, 2 at 2.47 and 2 at 2.53 Å) and 4 Ti (1 at 2.59, 2 at 2.67 and 1 at 2.68 Å)", "Si2": "3 Pt (2 at 2.37 and 1 at 2.40 Å) and 6 Ti (2 at 2.69, 2 at 2.70 and 2 at 2.73 Å)", "Si3": "4 Pt (1 at 2.40, 2 at 2.43 and 1 at 2.56 Å) and 5 Ti (1 at 2.65, 2 at 2.66 and 2 at 2.75 Å)"}, "shortest_distances_of_other_pairs_Å": {"Si–Si": 3.58}, "lowest_mixture_of_other_formulas": [{"formula": "Ti2PtSi2", "space_group": "P4/mbm", "share_of_atoms": 0.556, "formation_energy_eV_per_atom": -0.939, "structure_is_from": "Alexandria"}, {"formula": "Pt2TiSi", "space_group": "Cmcm", "share_of_atoms": 0.444, "formation_energy_eV_per_atom": -0.944, "structure_is_from": "Alexandria"}], "energy_above_that_mixture_meV_per_atom": -112}, "notes_on_the_results": {"notes": ["The crystal lies 16 meV per atom above another structure of this formula, one from the Materials Project in space group Pnma. That structure has a formation energy of −1.069 eV per atom and 14.7 Å³ per atom, and is listed with 12 atoms in its primitive cell. On its own mesh of k-points, that structure's gap is zero in r²SCAN. The Materials Project or the COD lists a sample in that space group.", "No lower state came from starting with parallel or opposed spins."]}, "run_times": {"relaxation_and_ground_state": ["The learned potential PET-MAD, first guess at the structure, which DFT may not use (18 atoms): 11 s on 4 vCPUs (AMD EPYC).", "r²SCAN single point (18 atoms, 36 k-points, spin-polarised): 30 s on 4 vCPUs (Intel Xeon).", "r²SCAN single point, 10 runs: from 15 s (18 atoms, 120 k-points, light settings) to 85 s (36 atoms, 60 k-points, spin-polarised, light settings) on 16 vCPUs (Intel Xeon), summing to 5.7 min.", "r²SCAN relaxation (18 atoms, 144 k-points, 5 steps): 24 s on 16 vCPUs (Intel Xeon).", "r²SCAN single point with band energies (18 atoms, 180 k-points, bands at 232 k-points): 35 s on 16 vCPUs (Intel Xeon).", "r²SCAN single point with density of states (18 atoms, 72 k-points, 576-point k-mesh for the density of states): 29 s on 16 vCPUs (Intel Xeon).", "r²SCAN+SOC single point with density of states (18 atoms, 72 k-points, 576-point k-mesh for the density of states): 68 s on 16 vCPUs (Intel Xeon).", "Together these used 2.3 vCPU-hours."]}}